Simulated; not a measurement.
{"formula": "ZrPdCuSi2", "space_group": "I-4m2", "property": "relaxed structure and formation energy", "method": {"name": "r²SCAN", "program": "dft", "known_error": "On alloys and other crystals with few anions or none in our tests, it missed measured formation enthalpies by 0.05 eV per atom and volumes by 1.5% on average. Its competing phases and elements may have used one too. Put on one zero, their energies agreed within 0.13 meV per atom in nine of ten, but about one magnetic run in fifty ended in another state."}, "notes": ["A learned potential took the relaxation's first steps, and DFT finished it. No distortion of lower symmetry was looked for, except any that an order of spins or orbitals brings, so the crystal may be unstable against one.", "The hull is built from a list of measured and predicted phases of these elements, in the same method. Most of those were relaxed by a learned potential and then loosely by DFT, which in a few left the potential's cell as it was.", "In our tests the cohesive energies of 22 transition metals missed by 0.4 eV per atom on average, and a compound carries its elements' errors in proportion.", "The states at the Fermi level are averaged over about 0.1 eV.", "Our list of phases has no other structure of this formula, so none was compared."], "structure": {"cell": {"a": 3.811, "c": 10.333}, "sites": [["Zr", "2a", 0, 0, 0], ["Pd", "2c", 0, 0.5, 0.25], ["Cu", "2d", 0, 0.5, 0.75], ["Si", "4e", 0, 0, 0.3894]], "relaxed_in": "r²SCAN", "before_relaxation": {"source": "a guess, made by putting other elements into another crystal's structure, and relaxing or resizing it with learned potentials", "space_group": "I-4m2", "cell": {"a": 3.818, "c": 10.272}, "sites": [["Zr", "2a", 0, 0, 0], ["Pd", "2c", 0, 0.5, 0.25], ["Cu", "2d", 0, 0.5, 0.75], ["Si", "4e", 0, 0, 0.3897]]}}, "values": {"formation_energy_eV_per_atom": -0.7, "energy_above_hull_meV_per_atom": 0, "cohesive_energy_eV_per_atom": 5.3, "band_gap_eV": 0.0, "states_at_fermi_level_per_eV_per_atom": 0.26, "unenhanced_sommerfeld_coefficient_mJ_per_K2_per_mol_of_atoms": 0.62, "density_g_per_cm3": 7.02, "volume_Å3_per_atom": 15.01, "magnetic_order": "none", "dimensions_of_bonding": 3, "is_polar": false, "nearest_neighbours_Å": {"Si–Si": 2.29, "Cu–Si": 2.39, "Pd–Si": 2.39, "Zr–Si": 2.93}, "neighbours": {"Zr": "8 Si at 2.93 Å, 4 Pd at 3.21 Å and 4 Cu at 3.21 Å", "Pd": "4 Si at 2.39 Å, 4 Cu at 2.69 Å and 4 Zr at 3.21 Å [distorted cuboctahedron]", "Cu": "4 Si at 2.39 Å, 4 Pd at 2.69 Å and 4 Zr at 3.21 Å [distorted cuboctahedron]", "Si": "1 Si at 2.29 Å, 2 Pd at 2.39 Å, 2 Cu at 2.39 Å and 4 Zr at 2.93 Å"}, "shortest_distances_of_other_pairs_Å": {"Zr–Zr": 3.81, "Pd–Pd": 3.81, "Cu–Cu": 3.81}, "lowest_mixture_of_other_formulas": [{"formula": "ZrCu2Si2", "space_group": "I4/mmm", "share_of_atoms": 0.5, "formation_energy_eV_per_atom": -0.5, "structure_is_from": "Alexandria"}, {"formula": "ZrPdSi", "space_group": "Pnma", "share_of_atoms": 0.3, "formation_energy_eV_per_atom": -1.042, "structure_is_from": "the Materials Project"}, {"formula": "Pd2Si", "space_group": "P-62m", "share_of_atoms": 0.15, "formation_energy_eV_per_atom": -0.683, "structure_is_from": "the Materials Project"}, {"formula": "Si", "share_of_atoms": 0.05}], "energy_above_that_mixture_meV_per_atom": -34}, "notes_on_the_results": {"notes": ["The formation energy is relative to ω-Zr (lower in r²SCAN than its usual form), fcc Pd (ferromagnetic in r²SCAN, unlike the real metal; the moments lower that metal by about 10 meV per Pd atom), fcc Cu and diamond Si.", "The relaxed crystal is itself among the listed phases, one built by analogy with a form of CePdCuSi₂.", "No lower state came from starting with parallel or opposed spins."]}, "run_times": {"relaxation_and_ground_state": ["The learned potential PET-MAD, first guess at the structure, which DFT may not use (5 atoms): 13 s on 4 vCPUs (AMD EPYC).", "r²SCAN single point, 9 runs: from 8 s (5 atoms, 512 k-points, light settings) to 27 s (10 atoms, 256 k-points, spin-polarised, light settings) on 4 vCPUs (AMD EPYC), summing to 2.1 min.", "r²SCAN single point (10 atoms, 288 k-points, spin-polarised, light settings): 15 s on 16 vCPUs (AMD EPYC).", "r²SCAN relaxation (5 atoms, 512 k-points, 5 steps): 15 s on 4 vCPUs (AMD EPYC).", "r²SCAN single point with band energies (5 atoms, 576 k-points, bands at 284 k-points): 19 s on 4 vCPUs (AMD EPYC).", "Together these used 15 vCPU-minutes."]}}